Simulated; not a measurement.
{"property": "formation energy and charge levels of a defect in a 2D semiconductor or insulator", "host": "monolayer WSe₂ (2H) under 4% biaxial tension", "formula": "WSe2", "defect": "an adatom of Cl", "symbol": "Cl_ad", "series": ["Adatoms on monolayer WSe₂ under 4% biaxial tension, with what is put in changing", "Cl_ad in monolayer WSe₂, with the biaxial strain changing"], "method": "Plane-wave PAW DFT in our DFT code, on a free-standing monolayer that repeats only in its plane, with no symmetry and no vibrations. r²SCAN+rVV10 made 78 rough relaxations in a cell of 48 sites at one k-point, from different sites, remade bonds, random moves and net spins, and from the lowest neutral shapes among 120 relaxations in the learned potential PET-MAD and in another. r²SCAN+rVV10 relaxed the lowest few at each charge in the main cell of 108 sites at Γ, and HSE06, which has no dispersion here, relaxed the lowest few of those, and each charge's shape at the next. r²SCAN+rVV10 also tried HSE06's lowest. rev-vdW-DF2 relaxed only r²SCAN+rVV10's lowest, or failing that HSE06's. Each of these three functionals has its own lattice, which is strained and held. Forces were brought under 0.025 eV/Å. The charges from −2 to +2 were tried. The screened hybrid is a single point on HSE06's structure. It is r²SCAN with a share of exact exchange that follows the sheet's calculated screening, from 6% at short range to 100% at long range. Spin–orbit coupling is only in the values that name it, which are single points with any moment along the normal. Each listed charge's lowest state in the main cell was tested by our DFT code's search for lower electronic states. A charged cell is corrected to a lone defect by our own form of the dielectric-slab correction (after Komsa and others, Phys. Rev. X 4, 031044), with r²SCAN+rVV10's static polarisabilities and the far atoms' potentials.", "lab_check_and_known_error": "This kind missed its lab check for levels, sites and ionisation energies, and passed it for the type of doping. The levels were measured by tunnelling in Mo and W dichalcogenides on substrates, while these sheets are free, and are themselves uncertain by 0.1 to 0.35 eV. With spin–orbit shifts added, HSE06's one-electron levels missed 21 measured depths by 0.30 eV on average (14% of the gap, against a mark of 10%), mostly by being shallower, and ordered 87% of clearly different pairs rightly. Its charge transition levels missed 12 by 0.29 eV (15%), the screened hybrid's by 0.27 (14%), and both ordered only 55% rightly. HSE06 had the measured type of doping in 24 of 26 cases, and the site, shape or spin in 10 of 14, some of them measured on thicker crystals, and two hosts' ionisation energies missed by 3% on average. Before doubtful measurements were set aside those were 25 of 29, 10 of 15 and, for three hosts, 6%. No formation energy was checked against a measurement. In r²SCAN+rVV10, and mostly in Mo and W dichalcogenides, a cell about twice as large moved formation energies and levels by 0.02 eV on average (under 1% of the mean energy or gap), though a shallow carrier's can move by 0.2. In that functional VASP repeated 49 formation energies to 0.02 eV on average (0.7% of their mean size), and 99 levels to under 0.01 eV (0.3% of the gap). In 59 cases from across this kind, a search with three times the starts found an HSE06 state that was over 0.1 eV lower (4% of a typical gap) at 10 of 195 charges, by up to 0.85 eV, though at none in a Mo or W dichalcogenide.", "definitions": "A defect counts as named while its guests stay near their sites and no other atom leaves its own by most of a bond. Other defects of the same atoms, such as swaps, weren't searched in full. Charge transition levels are thermodynamic, between the lowest shapes and spins found at each charge, and include the weakly screened energy of charging a sheet in vacuum. Of the band gaps, only the screened hybrid's and G₀W₀'s have that energy too, so a level just beyond another method's edge (a negative depth) can be inside a free sheet's gap. The screened hybrid's depths can be a few tenths of an eV too large, as its gap is mostly wider than G₀W₀'s and lacks spin–orbit coupling. A substrate or a dielectric would narrow the gap, and make donors and acceptors shallower. A carrier spreads over the cell if its mean weight on the outer half of the atoms is over 60% of that on all. A charge that is only such a carrier isn't counted, and a method that doesn't hold a charge has no value for its levels. A defect that is positive at mid-gap acts as a donor, and one that is negative as an acceptor, while a neutral one may still be a deep trap. There two charges are given where a level lies within 0.1 eV, and a neutral defect's spread carrier counts as given up. The screening length is 2π times the in-plane polarisability. One-electron levels are Kohn–Sham eigenvalues above that method's valence band, aligned by the far atoms with no charge correction. They're among the ten bands on either side of the last filled one, less those that spread over the cell. Without spin or spin–orbit coupling each holds two electrons. HSE06's solid reservoirs have r²SCAN+rVV10's cells, which are scaled to its own minimum unless they hold layers, chains or molecules. In a limit that is rich in one of the host's elements, the monolayer sets the other's, and no further compound is considered. A method in which the monolayer is unstable against its elements has no such limits. Heights count from the bent sheet, and nearest atoms are in Å from the defect's middle, with z along the normal. Moments are Hirshfeld's. A small v is a vacancy.", "notes": ["At the charge +2, r²SCAN+rVV10 didn't hold a further hole at the defect.", "At the charge -2, r²SCAN+rVV10 didn't hold a further electron at the defect."], "host_values": {"lattice_constants_Å": {"HSE06": [3.419], "r²SCAN+rVV10": [3.431], "rev-vdW-DF2": [3.437]}, "bonds_in_HSE06_Å": {"W–Se": [2.55]}, "band_gap_eV": {"HSE06": 1.49, "screened hybrid": 1.95, "r²SCAN+rVV10": 1.12, "rev-vdW-DF2": 1.09, "r²SCAN+rVV10 with spin–orbit coupling": 0.96}, "valence_band_from_the_vacuum_eV": {"HSE06": -5.59, "screened hybrid": -5.85, "r²SCAN+rVV10": -5.4, "rev-vdW-DF2": -5.42, "r²SCAN+rVV10 with spin–orbit coupling": -5.26}, "static_screening_length_in_r²SCAN+rVV10_Å": 47.7, "formation_energy_eV_per_formula_unit": {"HSE06": -1.8, "r²SCAN+rVV10": -1.48, "rev-vdW-DF2": -1.35}}, "formation_energy_when_neutral_eV": {"from Cl₂ gas": {"HSE06": 0.59, "r²SCAN+rVV10": 0.3, "rev-vdW-DF2": 0.26}}, "energy_released_as_the_free_neutral_atom_joins_the_sheet_eV": {"HSE06": 0.72, "r²SCAN+rVV10": 1.01, "rev-vdW-DF2": 1.16}, "charge_with_the_Fermi_level_at_mid_gap": {"HSE06": "0", "screened hybrid": "0", "r²SCAN+rVV10": "0 or -1", "rev-vdW-DF2": "0 or -1"}, "charges_stable_within_the_gap": {"HSE06": [1, 0, -1], "screened hybrid": [1, 0, -1]}, "charge_transition_levels": [{"transition": "(+1/0)", "from_the_vacuum_eV": {"HSE06": -5.44, "screened hybrid": -5.51, "r²SCAN+rVV10": -5.49, "rev-vdW-DF2": -5.54, "r²SCAN+rVV10 with spin–orbit coupling": -5.48}, "above_the_valence_band_eV": {"HSE06": 0.15, "screened hybrid": 0.33, "r²SCAN+rVV10": -0.08, "rev-vdW-DF2": -0.12, "r²SCAN+rVV10 with spin–orbit coupling": -0.22}, "below_the_conduction_band_eV": {"HSE06": 1.34, "screened hybrid": 1.62, "r²SCAN+rVV10": 1.2, "rev-vdW-DF2": 1.21, "r²SCAN+rVV10 with spin–orbit coupling": 1.18}}, {"transition": "(0/-1)", "from_the_vacuum_eV": {"HSE06": -4.7, "screened hybrid": -4.74, "r²SCAN+rVV10": -4.76, "rev-vdW-DF2": -4.85, "r²SCAN+rVV10 with spin–orbit coupling": -4.75}, "above_the_valence_band_eV": {"HSE06": 0.89, "screened hybrid": 1.1, "r²SCAN+rVV10": 0.65, "rev-vdW-DF2": 0.58, "r²SCAN+rVV10 with spin–orbit coupling": 0.51}, "below_the_conduction_band_eV": {"HSE06": 0.6, "screened hybrid": 0.85, "r²SCAN+rVV10": 0.47, "rev-vdW-DF2": 0.52, "r²SCAN+rVV10 with spin–orbit coupling": 0.45}}], "agreement_of_the_methods": "HSE06, r²SCAN+rVV10 and rev-vdW-DF2 agree on the sign of the formation energy from the elements, and span 0.33 eV, or 56% of the largest. HSE06, screened hybrid, r²SCAN+rVV10 and rev-vdW-DF2 agree on its charge at mid-gap, though a level lies close to there. From the vacuum, the 4 functionals' (+1/0) levels span 0.10 eV, or 7% of HSE06's gap. From the vacuum, the 4 functionals' (0/-1) levels span 0.15 eV, or 10% of HSE06's gap.", "states": [{"charge": 1, "method": "HSE06", "net_spin_μB": 0, "structure": "One Cl lies 1.95 Å beyond the sheet's outer plane of atoms, in line with a site of Se along the normal, with 1 Se at 2.18 Å.", "Bader_charges_e": ["Cl -0.30"], "one_electron_levels_in_the_gap_eV": {"HSE06": ["1.29: empty, 41% on Se, 33% on W, 26% on Cl"], "r²SCAN+rVV10 with spin–orbit coupling": ["0.60 (×2): empty"]}, "charge_correction_eV": 0.7, "nearest_atoms": ["Cl 0.00 0.00 3.57", "Se 0.00 0.00 1.39", "Se 3.47 0.00 1.64", "Se 1.73 3.00 1.64", "Se -3.47 0.00 1.64", "Se -1.73 -3.00 1.64", "Se -1.73 3.00 1.64", "Se 1.73 -3.00 1.64"]}, {"charge": 0, "method": "HSE06", "net_spin_μB": 1, "structure": "One Cl lies 2.49 Å beyond the sheet's outer plane of atoms, leaning from its nearest atom, with 1 Se at 2.57 Å.", "largest_moments_μB": ["Cl 0.49", "Se 0.20", "W 0.08"], "Bader_charges_e": ["Cl -0.40"], "one_electron_levels_in_the_gap_eV": {"HSE06": ["1.05: down, empty, 41% on Cl, 32% on Se, 26% on W"], "r²SCAN+rVV10 with spin–orbit coupling": ["0.42: empty"]}, "nearest_atoms": ["Cl 0.00 0.00 4.10", "Se -0.33 0.18 1.56", "Se 3.09 0.19 1.62", "Se 1.38 -2.78 1.62", "Se 1.37 3.15 1.62", "Se -2.05 -2.78 1.62"]}, {"charge": -1, "method": "HSE06", "net_spin_μB": 0, "structure": "One Cl lies 2.43 Å beyond the sheet's outer plane of atoms, in a hollow, with 3 Se at 3.11 (×2) and 3.13 Å. No covalent bond's length joins the Cl to the sheet.", "Bader_charges_e": ["Cl -0.75"], "one_electron_levels_in_the_gap_eV": {"HSE06": ["0.07 (×2): filled, 80% on Cl, 11% on Se, 8% on W", "0.28: filled, 46% on Cl, 30% on W, 23% on Se"], "r²SCAN+rVV10 with spin–orbit coupling": ["0.03 (×4): filled", "0.11 (×2): filled", "0.20 (×2): filled"]}, "charge_correction_eV": 0.91, "nearest_atoms": ["Cl 0.00 0.00 4.06", "Se -0.01 -1.96 1.64", "Se 1.69 0.99 1.64", "Se -1.72 0.99 1.64", "W 1.68 -0.97 0.01", "W -1.71 -0.97 0.01", "W -0.01 1.97 0.01"], "next_states_found": [{"higher_by_eV": {"HSE06": 0.14}, "net_spin_μB": 0, "structure": "One Cl lies 2.59 Å beyond the sheet's outer plane of atoms, in line with a site of W along the normal, with 3 Se at 3.23 Å. No covalent bond's length joins the Cl to the sheet."}]}], "run_times": ["r²SCAN+rVV10 single point in our DFT code (48 atoms): 34 s on 4 vCPUs (Intel Xeon).", "r²SCAN+rVV10 rough relaxations of the search, up to eight in turn, in our DFT code, 17 runs (49 atoms): 63 to 7,730 s each on 4 vCPUs (AMD EPYC 9755).", "relaxations with a learned potential, and not DFT (49 atoms): 5 s on one shared H100.", "relaxations with the learned potential PET-MAD, and not DFT (49 atoms): 128 s on 16 vCPUs (AMD EPYC).", "r²SCAN+rVV10 single point in our DFT code, 5 runs (108 to 109 atoms): 76 to 210 s each on 16 vCPUs (Intel Xeon, Intel Xeon 6975P-C).", "r²SCAN+rVV10 relaxation in our DFT code, 8 runs (109 atoms): 82 to 9,581 s each on 16 vCPUs (AMD EPYC 9755, Intel Xeon 6975P-C).", "HSE06 single point in our DFT code (108 atoms): 291 s on 16 vCPUs (AMD EPYC 9755).", "HSE06 relaxation in our DFT code, 9 runs (109 atoms): 13 to 35 s each on one H100.", "HSE06 search for a lower electronic state in our DFT code, 3 runs (109 atoms): 36 to 53 s each on one H100.", "r²SCAN+rVV10 search for a lower electronic state in our DFT code, 3 runs (109 atoms): 374 to 679 s each on 16 vCPUs (AMD EPYC 9755, Intel Xeon 6975P-C).", "screened hybrid single point in our DFT code (108 atoms): 25 s on one H100.", "screened hybrid single point with a search for a lower electronic state in our DFT code, 3 runs (109 atoms): 48 to 105 s each on one H100.", "rev-vdW-DF2 single point in our DFT code (108 atoms): 64 s on 16 vCPUs (Intel Xeon).", "rev-vdW-DF2 relaxation with a search for a lower electronic state in our DFT code, 3 runs (109 atoms): 112 to 253 s each on 16 vCPUs (AMD EPYC 9755, Intel Xeon 6975P-C).", "r²SCAN+rVV10 spin–orbit single point in our DFT code (108 atoms): 15 s on one H100.", "r²SCAN+rVV10 spin–orbit single point with a search for a lower electronic state in our DFT code, 3 runs (109 atoms): 23 to 38 s each on one H100."]}